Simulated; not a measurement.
{"property": "core-level binding energies and their shifts (XPS)", "surface": "amorphous SiO₂ with 4.1 F per nm²", "species": "HNMe2 (dimethylamine), adsorbed whole. Its N is bonded to 1 Si of the surface.", "structure_from": "r²SCAN+rVV10 in our DFT code relaxed it, after a search with a learned potential. It's the lowest structure found in which the adsorbate stays whole, and its reactions, which may lead lower, weren't searched for. In that functional it lies at -0.77 eV from the clean slab and the free adsorbate.", "series": ["Core levels after adsorption of ammonia and the methylamines on amorphous SiO₂ with 4.1 F per nm², changing the number of methyl groups", "Core levels after adsorption of HNMe2 on fluorinated SiO₂, changing its form and face", "Core levels after adsorption of HNMe2 on amorphous SiO₂, changing how the surface is ended"], "slab": "The slab was cut from a glass that the learned potential PET-MAD-S 1.6 quenched from the melt, and that r²SCAN+rVV10 relaxed to zero stress. Its lower part is held, and the cut bonds there are capped with H or OH. That potential chose which silanols to condense, and annealed the top, and r²SCAN+rVV10 then chose among several forms. F took the place of every silanol's OH, and one Si bears two. Here its cell has 54 O, 29 Si, 13 H, 6 F, 2 C and N in all, on 1.45 nm², which makes 0.69 of the added species per nm². This is one patch of 1.5 nm² of one glass, whose sites differ from each other and from other patches'. It has strained small rings, and hollows about 5 Å deep. Its highest filled level lies at its back. The clean face is metastable, as a rearranged form of a slab of 95 atoms lies about 1.6 eV lower in r²SCAN+rVV10.", "definition": "A binding energy is the energy that takes one electron out of that atom's core shell, with the other electrons relaxed and the nuclei held, as in the main line of an X-ray photoelectron spectrum (XPS). It counts from the clean face's vacuum level, with the substrate's own lines held where they are on the clean face, as spectra are aligned in practice. A measured spectrum counts from the sample's Fermi level, and so lies several eV lower, so it's the distances between the lines here, the substrate's included, that compare with one. A shift is this line less the other, so that a positive one is a higher binding energy. Its initial-state part is the change in the depth of the shell's Kohn–Sham level without a hole, and its final-state part is the rest, which is negative where the hole is better screened. Satellites, multiplets and vibrations are left out.", "method": "Plane-wave PAW DFT in VASP 6.6.1, in r²SCAN, HSE06 and PBEsol, all on that one structure, with a cutoff of 450 eV, real-space projectors, Gaussian smearing of 0.05 eV, the Γ point, and the Coulomb kernel cut off across the vacuum. The PAW files are O, Si_GW, H, F, C and N_GW. Each energy is the difference of two self-consistent total energies, with and without the hole (ΔSCF). The hole is spherical and has no spin, and the rest of the core is frozen. The runs have no spin. The electron leaves the slab. Our own classical correction turns the thin slab, with a hole in every cell, into a thick solid with one hole. It treats the hole as a charge in a layered dielectric (after Komsa and Pasquarello, Phys. Rev. Lett. 110, 095505, 2013), whose permittivity is the slab's own answer to a field in r²SCAN. With a hole the bands' fillings are held, with few or no empty bands, so VASP's warnings of too few bands and of their order are expected. The energy is minimised until a step gains under 3 meV, or for at most 16 steps (twice, if those still gain over 30), in PBEsol from the ground state's orbitals, and then in each other functional from the last one's. That aims at the state which grows out of the ground state, though where the hole pulls an empty level down, electrons can drift into it. Charges are Bader's, from critic2, and count the hole's own. They're only a rough guide to a shift, since a hole makes its atom's basin swell, and the border between two atoms of one element moves easily. So a species' gain of Bader electrons overstates what the hole draws from the slab, most of all where its atom is bonded to the surface. A bond here is a distance within about 0.4 Å of the sum of two covalent radii.", "scale": "The calculation gives only differences, so each functional is made to match one measured line of each element, which no shift depends on: N 1s at 405.52 eV in NH3 gas (as given by Jana and Herbert, 2023); C 1s at 290.84 eV in CH4 gas (as given by Wang and Chong, 2025); Si 2p3/2 at 107.1 eV in SiH4 gas (our estimate from the 107.3 eV that Ozaki et al., 2016 give for Si 2p, which we take for the doublet's centre); O 1s at 539.9 eV in H2O gas (as given by Ozaki et al., 2016).", "known_errors": "Our lab check was on OH, water and small molecules on oxides, half of them on TiO₂. r²SCAN missed 14 measured shifts between two lines of one element in one sample by 0.30 eV on average, or 11% of their mean size (HSE06 by 0.31 eV and PBEsol by 0.29 eV), and by 1.1 at most, and had the right sign in 14 of the 14 of 0.2 eV or more. It missed 4 distances between lines of unlike elements by 0.34 eV on average, or 0.16% (HSE06 by 0.26 eV and PBEsol by 0.53 eV), and by 0.5 at most. That met our own marks. It had no case like this one, with such a species on this sort of substrate, so these values' errors may be larger. On the molecules by which we chose the PAW files, r²SCAN's shifts differed on average from those of all-electron PySCF, whose whole core relaxes, by 0.04 eV for N (1%; 8 molecules; 0.02 eV in the final-state part alone), 0.05 eV for C (1%; 10 molecules; 0.03 eV in the final-state part alone), 0.18 eV for Si (7%; 6 molecules; 0.11 eV in the final-state part alone) and 0.03 eV for O (2%; 8 molecules; 0.05 eV in the final-state part alone). In tests on a few insulators and semiconductors, a line moved by 0.03 eV on average and 0.16 at most with the holes twice as far apart, at the same coverage (21 holes, in PBEsol); by 0.03 eV on average and 0.10 at most with a thicker slab (9 holes, in PBEsol); by 0.01 eV on average and 0.08 at most with a finer k-mesh (15 holes, in PBEsol); by 0.03 eV on average and 0.13 at most with a cutoff of 600 eV and exact projectors (9 holes, in r²SCAN). Between our thin slabs of one compound, the distance of the substrate's own lines from each other varies by up to about 0.4 eV (0.7 in SrTiO₃). No shift of a surface species from a free molecule was checked against measurements, and such a one also has the error of the face's vacuum level. The lines are for this coverage, and include the field of the species in the other cells. In three PBEsol tests outside metals, a quarter of the coverage moved a line by 0.14 to 0.37 eV, or 14 to 27% of the species' change to the vacuum level. A line also depends on its structure: bonds 0.02 Å shorter moved one molecule's Hf 4f by 0.22 eV.", "substrate": {"about": "Its own lines are of a hole on one atom near the clean slab's middle, which is only 5 Å under its outermost atoms, moved by their initial-state shifts to the mean of that element's atoms there.", "binding_energy_eV": {"Si 2p3/2": {"r²SCAN": 109.51, "HSE06": 109.57, "PBEsol": 109.25}, "O 1s": {"r²SCAN": 538.8, "HSE06": 538.8, "PBEsol": 538.77}}, "standard_deviation_of_those_atoms'_levels_in_r²SCAN_eV": {"Si": 0.17, "O": 0.17}, "electronic_permittivity_in_the_slab's_middle_in_r²SCAN": 2.3, "change_of_the_vacuum_level_from_the_clean_face's_in_r²SCAN_eV": -0.99}, "lines": [{"line": "N 1s", "atom": "N1", "which_is": "N in HNMe2, bonded to H and 2 C, and to Si of the surface", "atoms_like_it_with_itself": 1, "bond_lengths_ang": {"H": [1.02], "C": [1.48, 1.48], "surface Si": [2.06]}, "height_over_the_clean_face's_outermost_heavy_atom_ang": 0.3, "binding_energy_eV": {"r²SCAN": 406.94, "HSE06": 407.03, "PBEsol": 407.01}, "shifts": [{"from": "free HNMe2's N bonded to H and 2 C", "eV": {"r²SCAN": 2.08, "HSE06": 2.15, "PBEsol": 2.04}, "initial-state_part_in_r²SCAN_eV": 3.18, "final-state_part_in_r²SCAN_eV": -1.1}], "in_r²SCAN": {"bader_charge_without_and_with_the_hole_e": [-1.24, -1.25], "species'_gain_of_bader_electrons_with_the_hole": 0.13, "correction_for_the_hole's_images_already_included_eV": 2.4}}, {"line": "C 1s", "atom": "C2", "which_is": "C in HNMe2, bonded to 3 H and N", "atoms_like_it_with_itself": 2, "bond_lengths_ang": {"H": [1.09, 1.09, 1.09], "N": [1.48]}, "height_over_the_clean_face's_outermost_heavy_atom_ang": 0.3, "binding_energy_eV": {"r²SCAN": 292.33, "HSE06": 292.38, "PBEsol": 292.28}, "shifts": [{"from": "free HNMe2's C bonded to 3 H and N", "eV": {"r²SCAN": 0.93, "HSE06": 0.96, "PBEsol": 0.87}, "initial-state_part_in_r²SCAN_eV": 1.76, "final-state_part_in_r²SCAN_eV": -0.83}], "in_r²SCAN": {"bader_charge_without_and_with_the_hole_e": [0.3, -0.79], "species'_gain_of_bader_electrons_with_the_hole": 0.09, "range_of_the_like_atoms'_initial-state_shifts_from_this_one_eV": [0.0, 0.15], "correction_for_the_hole's_images_already_included_eV": 2.39}}, {"line": "Si 2p3/2", "atom": "Si3", "which_is": "surface Si bonded to 4 O, and to N of the species", "atoms_like_it_with_itself": 1, "bond_lengths_ang": {"O": [1.65, 1.67, 1.68, 1.71], "species N": [2.06]}, "height_over_the_clean_face's_outermost_heavy_atom_ang": -1.4, "binding_energy_eV": {"r²SCAN": 109.47, "HSE06": 109.54, "PBEsol": 109.21}, "shifts": [{"from": "the substrate's own line", "eV": {"r²SCAN": -0.04, "HSE06": -0.03, "PBEsol": -0.04}, "initial-state_part_in_r²SCAN_eV": 0.16, "final-state_part_in_r²SCAN_eV": -0.2}], "in_r²SCAN": {"bader_charge_without_and_with_the_hole_e": [3.22, 3.34], "correction_for_the_hole's_images_already_included_eV": 2.22}}], "agreement_of_the_functionals": {"shifts_whose_sign_they_agree_on": 2, "shifts_whose_sign_they_disagree_on": 0, "other_shifts_within_0.1_eV_of_zero_in_one_or_more": 1, "their_mean_span": "0.07 eV, or 7% of the shifts' mean size"}, "clean_face's_top_atoms'_binding_energies_in_r²SCAN_eV": ["Si bonded to F and 3 O, 1.6 Å deep: 109.78", "Si bonded to 2 F and 2 O, 1.5 Å deep: 110.30", "Si bonded to 4 O, 2.1 Å deep: 109.64"], "structure": {"about": "In Å, with z along the outward normal. The atoms with lines are numbered, and the rest of the species and the slab's nearest atoms follow.", "cell_ang": [[12.048, 0.0, 0.0], [-0.184, 12.041, 0.0], [0.0, 0.0, 23.0]], "atoms": ["N1 0.00 0.00 0.00", "C2 1.46 -0.22 -0.06", "Si3 -0.86 0.69 -1.74", "C -0.35 0.83 1.17", "H -1.43 0.92 1.23", "H 0.04 0.39 2.09", "H 0.09 1.82 1.03", "H -0.44 -0.91 0.13", "H 1.70 -0.81 -0.95", "H 1.81 -0.74 0.83", "H 1.96 0.75 -0.13", "O 0.21 1.93 -1.55", "O -0.20 -0.63 -2.51", "O -2.27 0.13 -1.02", "O -1.74 1.54 -2.93", "F -2.49 -2.40 -0.67", "O 2.53 2.99 -1.46", "Si -2.96 -1.20 -1.60", "Si -0.93 -1.57 -3.62", "Si 1.32 2.62 -2.47", "O -2.49 -1.57 -3.12", "Si -2.59 2.76 -3.51", "O 1.94 1.56 -3.53"]}, "run_times": ["the ground state of a slab in VASP, in PBEsol and then r²SCAN and then HSE06, with its answer to a field (105 atoms): 798 s on 16 vCPUs (Intel Xeon).", "a core hole of a slab in VASP, in PBEsol and then r²SCAN and then HSE06, 3 runs (105 atoms): 362 to 695 s each on 16 vCPUs (AMD EPYC)."]}